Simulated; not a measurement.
{"material": "amorphous La₀.₉Ti₀.₁O₁.₅₅ on GaP", "family": "amorphous insulators on silicon, germanium and other cubic channels", "design": {"channel": "GaP", "host": "La", "guest": "Ti", "share": 0.1, "nitrogen": 0}, "what": "one periodic stack of amorphous La₀.₉Ti₀.₁O₁.₅₅ and GaP(001), with two interfaces", "formula": "Ga48La38Ti4O77P40", "method": "A stack is periodic, with two abrupt interfaces on GaP(001), and has no native oxide, interlayer, hydrogen or fixed charge. Both of the channel's faces end in Ga. The insulator has just enough extra anions to take the electrons of the faces' cut bonds. The insulator was melted and quenched between the faces by the learned potential PET-MAD, with every mass set to 25 u, under restraints that keep the channel whole, its back bonds free of anions, the anions apart and the film unpolarised. Then r²SCAN relaxed it for up to about eight steps at one k-point, with the channel's inner planes held, and lined up the two sides by the potentials at their atoms. The insulator's edges are medians over 6 cells of the glass alone, which PET-MAD quenched and r²SCAN relaxed. They are from PBE0 with 1/ε∞ of exact exchange, in one snapshot of PET-MAD's zero-point and 300 K vibrations. The channel's edges are HSE06's at r²SCAN's lattice, with the valence edge raised as spin–orbit coupling raises r²SCAN's. The code is our DFT code, but for the channel's lattice and spin–orbit shift and the glass's ε∞, which are VASP's.", "check_against_measurements": {"summary": "This method failed its check, against internal photoemission from one group on 12 channels and photoemission from seven groups on silicon. Between channels, a change in the insulator's conduction edge over the channel's valence edge was 0.68 eV off (root mean square), where 0.5 was allowed and predicting no change gives 0.70. A change of insulator was 0.69 eV off for electrons, against 0.64, and 0.87 for holes, against 0.92. Without silica, both were about twice as far off as predicting no change. Against internal photoemission, the conduction edges of insulators other than silica lay 0.5 eV too low on silicon, on average, and 0.5 eV too high on germanium. Barriers for holes were 0.7 eV too high on average, and Al₂O₃'s and HfO₂'s on silicon 0.9 to 2.3 eV too high. Nine of the alloy channels weren't compared, SiGe among them. The channel's gap, which the barrier for electrons subtracts, is unchecked, as are the density, the permittivity and the bonds.", "properties": {}}, "caveats": ["The potential feels no long-range field, and it sets where the ions near the interface end up, and so the interface's dipole. Melting eight pairs again in r²SCAN moved their mean barriers by up to 0.7 eV, and the standard errors leave that out.", "A stack has a gap if r²SCAN gives it over 0.3 eV at its one k-point. The others are averaged in, and the mean is unsound if they are the majority.", "By our own rule, a cell is partly crystallised if its cations' strongest Bragg peak is over half a perfect crystal's. Glassy ones have 0.15 to 0.4 of it, and some lie between.", "The hybrid's gaps of these glasses can miss those of real films by about 2 eV either way. Silica's is 9.9 eV against a measured 8.9 (Afanas'ev and Stesmans, 2000)."], "this_stack": {"electron_barrier_ev": 1.197, "hole_barrier_ev": 1.68, "r2scan_gap_at_one_k_point_ev": 2.24}, "mean_of_all_stacks": {"electron_barrier_ev": 1.304, "hole_barrier_ev": 1.574, "percent_with_a_gap": 100.0}, "partly_crystallised": false, "strongest_bragg_peak_of_the_cations": 0.275, "mean_atom_of_the_channel_faces": {"bonds_to_insulator_anions": 2.0, "bonds_to_insulator_cations": 0.0, "bonds_along_the_face": 0.0, "share_with_under_four_bonds": 0.0}, "largest_force_left_ev_angstrom": 0.072, "quench_ps": 13.8, "structure_from_learned_potential": {"lattice_angstrom": [[10.9, 0.0, 0.0], [0.0, 10.9, 0.0], [0.0, 0.0, 33.54]], "sites_fractional": [["Ga", 0.961, 0.9658, 0.3988], ["Ga", 0.2869, 0.2844, 0.4141], ["Ga", 0.9885, 0.4789, 0.4053], ["Ga", 0.256, 0.7626, 0.4028], ["Ga", 0.5062, 0.9683, 0.4115], ["Ga", 0.764, 0.2486, 0.412], ["Ga", 0.5211, 0.5154, 0.4013], ["Ga", 0.742, 0.7418, 0.3989], ["P", 0.1365, 0.37, 0.3681], ["P", 0.3865, 0.1262, 0.3748], ["P", 0.1233, 0.8765, 0.3632], ["P", 0.3713, 0.6233, 0.3655], ["P", 0.6344, 0.3692, 0.3681], ["P", 0.8647, 0.1219, 0.364], ["P", 0.6214, 0.8735, 0.3618], ["P", 0.8793, 0.617, 0.3653], ["Ga", 0.0017, 0.2469, 0.3264], ["Ga", 0.2549, 0.008, 0.3266], ["Ga", 0.9993, 0.7465, 0.324], ["Ga", 0.2475, 0.4975, 0.3247], ["Ga", 0.5017, 0.2489, 0.3275], ["Ga", 0.7463, 0.0, 0.323], ["Ga", 0.4953, 0.7479, 0.3237], ["Ga", 0.7511, 0.4962, 0.3249], ["P", 0.125, 0.125, 0.2844], ["P", 0.375, 0.375, 0.2844], ["P", 0.125, 0.625, 0.2844], ["P", 0.375, 0.875, 0.2844], ["P", 0.625, 0.125, 0.2844], ["P", 0.875, 0.375, 0.2844], ["P", 0.625, 0.625, 0.2844], ["P", 0.875, 0.875, 0.2844], ["Ga", 0.0, 0.0, 0.2437], ["Ga", 0.25, 0.25, 0.2437], ["Ga", 0.0, 0.5, 0.2437], ["Ga", 0.25, 0.75, 0.2437], ["Ga", 0.5, 0.0, 0.2437], ["Ga", 0.75, 0.25, 0.2437], ["Ga", 0.5, 0.5, 0.2437], ["Ga", 0.75, 0.75, 0.2437], ["P", 0.125, 0.375, 0.2031], ["P", 0.375, 0.125, 0.2031], ["P", 0.125, 0.875, 0.2031], ["P", 0.375, 0.625, 0.2031], ["P", 0.625, 0.375, 0.2031], ["P", 0.875, 0.125, 0.2031], ["P", 0.625, 0.875, 0.2031], ["P", 0.875, 0.625, 0.2031], ["Ga", 0.0, 0.25, 0.1625], ["Ga", 0.25, 0.0, 0.1625], ["Ga", 0.0, 0.75, 0.1625], ["Ga", 0.25, 0.5, 0.1625], ["Ga", 0.5, 0.25, 0.1625], ["Ga", 0.75, 0.0, 0.1625], ["Ga", 0.5, 0.75, 0.1625], ["Ga", 0.75, 0.5, 0.1625], ["P", 0.125, 0.125, 0.1219], ["P", 0.375, 0.375, 0.1219], ["P", 0.125, 0.625, 0.1219], ["P", 0.375, 0.875, 0.1219], ["P", 0.625, 0.125, 0.1219], ["P", 0.875, 0.375, 0.1219], ["P", 0.625, 0.625, 0.1219], ["P", 0.875, 0.875, 0.1219], ["Ga", 0.9989, 0.0047, 0.0807], ["Ga", 0.2479, 0.255, 0.0815], ["Ga", 0.0024, 0.4974, 0.0807], ["Ga", 0.2548, 0.7463, 0.0811], ["Ga", 0.4985, 0.0029, 0.0817], ["Ga", 0.7472, 0.2539, 0.0803], ["Ga", 0.4987, 0.503, 0.0802], ["Ga", 0.7499, 0.7505, 0.0802], ["P", 0.1319, 0.3827, 0.0377], ["P", 0.3815, 0.1374, 0.0425], ["P", 0.1377, 0.8807, 0.042], ["P", 0.3758, 0.6272, 0.0358], ["P", 0.6215, 0.3785, 0.0384], ["P", 0.878, 0.1382, 0.0386], ["P", 0.6253, 0.8855, 0.0398], ["P", 0.8759, 0.6169, 0.0393], ["Ga", 0.0241, 0.2446, 0.9974], ["Ga", 0.2469, 0.0308, 0.0039], ["Ga", 0.9944, 0.7654, 0.0082], ["Ga", 0.2752, 0.4794, 0.9924], ["Ga", 0.4834, 0.2699, 0.9965], ["Ga", 0.769, 0.9956, 0.001], ["Ga", 0.5212, 0.7465, 0.9996], ["Ga", 0.7289, 0.5129, 0.9969], ["O", 0.0495, 0.0897, 0.5223], ["O", 0.9708, 0.6275, 0.6305], ["O", 0.8485, 0.3472, 0.866], ["O", 0.4134, 0.4037, 0.4338], ["O", 0.5335, 0.5447, 0.8624], ["O", 0.6752, 0.7415, 0.7659], ["O", 0.2429, 0.2908, 0.6093], ["O", 0.2137, 0.0575, 0.7848], ["O", 0.5118, 0.2424, 0.8071], ["La", 0.2374, 0.8962, 0.8367], ["La", 0.774, 0.251, 0.9261], ["O", 0.8894, 0.3542, 0.4254], ["Ti", 0.0458, 0.7475, 0.7534], ["O", 0.0254, 0.5846, 0.7637], ["O", 0.3583, 0.3206, 0.7312], ["La", 0.2594, 0.7863, 0.9398], ["O", 0.3296, 0.1156, 0.6731], ["La", 0.5899, 0.5683, 0.5724], ["La", 0.518, 0.0505, 0.6492], ["O", 0.1811, 0.7585, 0.7207], ["O", 0.0086, 0.0454, 0.445], ["O", 0.649, 0.1578, 0.8748], ["La", 0.0012, 0.1004, 0.7601], ["La", 0.4765, 0.648, 0.7906], ["La", 0.3841, 0.3491, 0.6577], ["O", 0.222, 0.5577, 0.9469], ["O", 0.6322, 0.4527, 0.7711], ["O", 0.9998, 0.2832, 0.6423], ["O", 0.8187, 0.566, 0.8152], ["La", 0.3276, 0.9625, 0.7322], ["O", 0.4812, 0.8691, 0.6851], ["La", 0.2021, 0.9798, 0.4669], ["O", 0.2176, 0.3037, 0.8665], ["Ti", 0.0541, 0.9547, 0.5557], ["La", 0.9261, 0.8939, 0.9232], ["O", 0.5836, 0.9496, 0.4613], ["O", 0.1204, 0.954, 0.8972], ["O", 0.1728, 0.7557, 0.4505], ["La", 0.9943, 0.4376, 0.8257], ["O", 0.6151, 0.6469, 0.4249], ["O", 0.5406, 0.0513, 0.746], ["O", 0.821, 0.1726, 0.7242], ["La", 0.2127, 0.1453, 0.9139], ["O", 0.8451, 0.7198, 0.8962], ["O", 0.3513, 0.0308, 0.5113], ["La", 0.2209, 0.4867, 0.74], ["O", 0.035, 0.8415, 0.7982], ["O", 0.1004, 0.3885, 0.5371], ["O", 0.6388, 0.8542, 0.8637], ["La", 0.9863, 0.5346, 0.9319], ["O", 0.3733, 0.8678, 0.4274], ["La", 0.8106, 0.786, 0.8254], ["O", 0.8793, 0.8732, 0.9896], ["O", 0.0892, 0.0087, 0.7044], ["La", 0.1221, 0.6345, 0.5009], ["O", 0.2456, 0.7899, 0.6275], ["La", 0.5347, 0.019, 0.9233], ["La", 0.0599, 0.8053, 0.6596], ["La", 0.5506, 0.1143, 0.5143], ["O", 0.4048, 0.5985, 0.7294], ["O", 0.7089, 0.7013, 0.6175], ["O", 0.4644, 0.5296, 0.6226], ["O", 0.3632, 0.3543, 0.9694], ["La", 0.79, 0.5719, 0.7461], ["O", 0.7337, 0.1777, 0.4606], ["La", 0.1359, 0.1163, 0.6455], ["O", 0.5787, 0.2547, 0.6682], ["O", 0.7732, 0.4696, 0.9454], ["O", 0.1657, 0.8483, 0.5302], ["O", 0.7352, 0.0257, 0.6496], ["La", 0.3487, 0.8858, 0.5704], ["O", 0.3921, 0.8477, 0.7898], ["La", 0.7067, 0.9305, 0.7283], ["O", 0.7778, 0.9758, 0.7899], ["La", 0.0904, 0.443, 0.6137], ["O", 0.8488, 0.8536, 0.424], ["O", 0.0534, 0.5024, 0.4556], ["O", 0.0834, 0.5446, 0.8741], ["Ti", 0.8103, 0.5754, 0.6346], ["O", 0.1225, 0.118, 0.9791], ["La", 0.564, 0.2711, 0.7407], ["O", 0.0853, 0.2949, 0.7764], ["La", 0.0141, 0.2928, 0.4799], ["O", 0.6305, 0.6365, 0.979], ["La", 0.3888, 0.6814, 0.6678], ["O", 0.571, 0.1976, 0.9569], ["O", 0.3024, 0.7303, 0.8777], ["La", 0.7685, 0.9087, 0.5915], ["O", 0.7563, 0.0273, 0.946], ["La", 0.8267, 0.9871, 0.4817], ["O", 0.9853, 0.9486, 0.6092], ["O", 0.495, 0.0349, 0.5815], ["La", 0.4967, 0.7405, 0.4782], ["La", 0.6344, 0.6747, 0.9089], ["O", 0.4313, 0.3137, 0.5229], ["O", 0.7775, 0.4686, 0.5963], ["La", 0.2436, 0.2155, 0.5449], ["La", 0.7983, 0.2473, 0.6632], ["O", 0.7238, 0.0367, 0.5399], ["O", 0.0468, 0.7383, 0.9554], ["O", 0.9153, 0.8705, 0.5369], ["O", 0.486, 0.8006, 0.9475], ["Ti", 0.425, 0.4447, 0.4894], ["O", 0.2143, 0.2312, 0.4609], ["O", 0.7873, 0.486, 0.6803], ["O", 0.1978, 0.0371, 0.5833], ["O", 0.3258, 0.9986, 0.9554], ["O", 0.5613, 0.5271, 0.4986], ["La", 0.2977, 0.5099, 0.8781], ["La", 0.6545, 0.3863, 0.8382], ["O", 0.5213, 0.7585, 0.5447], ["O", 0.2245, 0.4963, 0.6674], ["O", 0.9158, 0.7757, 0.7203], ["O", 0.3253, 0.5775, 0.4975], ["La", 0.291, 0.2501, 0.8053], ["La", 0.5726, 0.0348, 0.8233], ["O", 0.9837, 0.3052, 0.948], ["O", 0.3744, 0.0479, 0.8677], ["O", 0.3034, 0.4974, 0.8057]]}, "structure_after_r2scan": {"lattice_angstrom": [[10.9, 0.0, 0.0], [0.0, 10.9, 0.0], [0.0, 0.0, 33.54]], "sites_fractional": [["Ga", 0.9559, 0.9633, 0.3997], ["Ga", 0.281, 0.2816, 0.4151], ["Ga", 0.9849, 0.4761, 0.4053], ["Ga", 0.2561, 0.7583, 0.4035], ["Ga", 0.5023, 0.9669, 0.412], ["Ga", 0.7614, 0.244, 0.4122], ["Ga", 0.5192, 0.5121, 0.4021], ["Ga", 0.7387, 0.739, 0.3996], ["P", 0.1347, 0.3698, 0.3681], ["P", 0.3851, 0.1265, 0.3751], ["P", 0.1211, 0.874, 0.3646], ["P", 0.3721, 0.6217, 0.3653], ["P", 0.6331, 0.3674, 0.3684], ["P", 0.8633, 0.1193, 0.3637], ["P", 0.6198, 0.8727, 0.3622], ["P", 0.8773, 0.616, 0.3654], ["Ga", 0.0011, 0.2463, 0.3265], ["Ga", 0.2533, 0.0064, 0.3275], ["Ga", 0.9984, 0.7458, 0.3244], ["Ga", 0.2468, 0.4964, 0.3248], ["Ga", 0.5002, 0.2478, 0.3276], ["Ga", 0.7448, 0.998, 0.3229], ["Ga", 0.495, 0.7474, 0.3238], ["Ga", 0.7498, 0.495, 0.325], ["P", 0.125, 0.125, 0.2844], ["P", 0.375, 0.375, 0.2844], ["P", 0.125, 0.625, 0.2844], ["P", 0.375, 0.875, 0.2844], ["P", 0.625, 0.125, 0.2844], ["P", 0.875, 0.375, 0.2844], ["P", 0.625, 0.625, 0.2844], ["P", 0.875, 0.875, 0.2844], ["Ga", 0.0, 0.0, 0.2437], ["Ga", 0.25, 0.25, 0.2437], ["Ga", 0.0, 0.5, 0.2437], ["Ga", 0.25, 0.75, 0.2437], ["Ga", 0.5, 0.0, 0.2437], ["Ga", 0.75, 0.25, 0.2437], ["Ga", 0.5, 0.5, 0.2437], ["Ga", 0.75, 0.75, 0.2437], ["P", 0.125, 0.375, 0.2031], ["P", 0.375, 0.125, 0.2031], ["P", 0.125, 0.875, 0.2031], ["P", 0.375, 0.625, 0.2031], ["P", 0.625, 0.375, 0.2031], ["P", 0.875, 0.125, 0.2031], ["P", 0.625, 0.875, 0.2031], ["P", 0.875, 0.625, 0.2031], ["Ga", 0.0, 0.25, 0.1625], ["Ga", 0.25, 0.0, 0.1625], ["Ga", 0.0, 0.75, 0.1625], ["Ga", 0.25, 0.5, 0.1625], ["Ga", 0.5, 0.25, 0.1625], ["Ga", 0.75, 0.0, 0.1625], ["Ga", 0.5, 0.75, 0.1625], ["Ga", 0.75, 0.5, 0.1625], ["P", 0.125, 0.125, 0.1219], ["P", 0.375, 0.375, 0.1219], ["P", 0.125, 0.625, 0.1219], ["P", 0.375, 0.875, 0.1219], ["P", 0.625, 0.125, 0.1219], ["P", 0.875, 0.375, 0.1219], ["P", 0.625, 0.625, 0.1219], ["P", 0.875, 0.875, 0.1219], ["Ga", 0.9982, 0.0038, 0.0807], ["Ga", 0.2468, 0.2554, 0.0814], ["Ga", 0.0018, 0.4973, 0.0806], ["Ga", 0.2535, 0.747, 0.0811], ["Ga", 0.4975, 0.0031, 0.0818], ["Ga", 0.7473, 0.2534, 0.0805], ["Ga", 0.4978, 0.503, 0.0802], ["Ga", 0.7485, 0.7506, 0.0797], ["P", 0.1296, 0.3809, 0.0382], ["P", 0.3776, 0.1351, 0.0432], ["P", 0.1344, 0.8793, 0.0423], ["P", 0.3723, 0.6248, 0.0369], ["P", 0.6191, 0.3754, 0.0395], ["P", 0.8762, 0.1358, 0.0397], ["P", 0.6216, 0.8847, 0.04], ["P", 0.8723, 0.6139, 0.0397], ["Ga", 0.0185, 0.2432, 0.9978], ["Ga", 0.2412, 0.0296, 0.004], ["Ga", 0.9902, 0.763, 0.0086], ["Ga", 0.2714, 0.4782, 0.9925], ["Ga", 0.4806, 0.266, 0.9975], ["Ga", 0.7659, 0.9947, 0.0014], ["Ga", 0.5152, 0.744, 0.0004], ["Ga", 0.7229, 0.5101, 0.9973], ["O", 0.0371, 0.0813, 0.5225], ["O", 0.9587, 0.6181, 0.6309], ["O", 0.8255, 0.3332, 0.8651], ["O", 0.408, 0.4023, 0.4342], ["O", 0.5138, 0.5322, 0.8628], ["O", 0.6535, 0.7306, 0.7667], ["O", 0.2274, 0.2804, 0.6091], ["O", 0.1997, 0.046, 0.7833], ["O", 0.4869, 0.2299, 0.8066], ["La", 0.2186, 0.8862, 0.836], ["La", 0.76, 0.2446, 0.9258], ["O", 0.886, 0.3509, 0.424], ["Ti", 0.0205, 0.7403, 0.7543], ["O", 0.0, 0.5769, 0.7641], ["O", 0.3368, 0.3236, 0.729], ["La", 0.2511, 0.7806, 0.9382], ["O", 0.3146, 0.1015, 0.6752], ["La", 0.5829, 0.5596, 0.5712], ["La", 0.5013, 0.0443, 0.6484], ["O", 0.161, 0.7417, 0.7244], ["O", 0.0014, 0.0449, 0.4455], ["O", 0.6269, 0.1455, 0.8759], ["La", 0.9783, 0.0801, 0.7601], ["La", 0.4597, 0.6433, 0.7927], ["La", 0.3667, 0.3473, 0.6563], ["O", 0.2157, 0.5543, 0.9472], ["O", 0.6188, 0.4332, 0.7703], ["O", 0.9833, 0.2684, 0.6422], ["O", 0.7943, 0.5575, 0.8163], ["La", 0.3115, 0.9496, 0.7317], ["O", 0.4913, 0.861, 0.686], ["La", 0.1913, 0.968, 0.4674], ["O", 0.2132, 0.2903, 0.866], ["Ti", 0.0427, 0.9456, 0.556], ["La", 0.9145, 0.8845, 0.9231], ["O", 0.5807, 0.9459, 0.4617], ["O", 0.1073, 0.9473, 0.897], ["O", 0.1833, 0.7423, 0.4526], ["La", 0.9698, 0.4271, 0.8251], ["O", 0.6121, 0.6443, 0.4255], ["O", 0.518, 0.0414, 0.7467], ["O", 0.7995, 0.1486, 0.7236], ["La", 0.2106, 0.1322, 0.9122], ["O", 0.8319, 0.7086, 0.8982], ["O", 0.3409, 0.0195, 0.5103], ["La", 0.2048, 0.4981, 0.7372], ["O", 0.0114, 0.8365, 0.7988], ["O", 0.0886, 0.3832, 0.5372], ["O", 0.6223, 0.8433, 0.866], ["La", 0.9694, 0.5316, 0.9321], ["O", 0.3693, 0.8686, 0.4273], ["La", 0.7884, 0.7771, 0.8256], ["O", 0.877, 0.8734, 0.9914], ["O", 0.074, 0.9886, 0.7033], ["La", 0.1203, 0.6162, 0.5024], ["O", 0.2532, 0.8035, 0.6336], ["La", 0.5289, 0.0073, 0.9235], ["La", 0.0569, 0.791, 0.6606], ["La", 0.5401, 0.1047, 0.5157], ["O", 0.3914, 0.6024, 0.7293], ["O", 0.6942, 0.6918, 0.619], ["O", 0.4572, 0.5213, 0.6211], ["O", 0.3651, 0.3562, 0.9712], ["La", 0.7679, 0.5622, 0.7462], ["O", 0.7397, 0.1774, 0.4619], ["La", 0.1227, 0.1032, 0.6456], ["O", 0.5604, 0.2464, 0.6673], ["O", 0.7548, 0.4649, 0.9451], ["O", 0.153, 0.8351, 0.5319], ["O", 0.7191, 0.0219, 0.6473], ["La", 0.3368, 0.8789, 0.5705], ["O", 0.3805, 0.842, 0.7918], ["La", 0.6862, 0.9199, 0.727], ["O", 0.7548, 0.9642, 0.7909], ["La", 0.0693, 0.4289, 0.6115], ["O", 0.8459, 0.8499, 0.4247], ["O", 0.0435, 0.4961, 0.4562], ["O", 0.0647, 0.5266, 0.8744], ["Ti", 0.798, 0.5665, 0.635], ["O", 0.1206, 0.121, 0.9792], ["La", 0.5411, 0.2579, 0.7401], ["O", 0.0526, 0.2747, 0.7786], ["La", 0.0011, 0.281, 0.4789], ["O", 0.6313, 0.6398, 0.9814], ["La", 0.3982, 0.6775, 0.6668], ["O", 0.5673, 0.1871, 0.9596], ["O", 0.2845, 0.72, 0.8759], ["La", 0.7617, 0.8988, 0.5924], ["O", 0.7532, 0.0228, 0.9464], ["La", 0.8177, 0.9812, 0.4828], ["O", 0.9781, 0.9338, 0.6099], ["O", 0.4725, 0.0374, 0.5806], ["La", 0.488, 0.7366, 0.4782], ["La", 0.621, 0.6599, 0.9095], ["O", 0.427, 0.3057, 0.5238], ["O", 0.7706, 0.4614, 0.5957], ["La", 0.2346, 0.2077, 0.5445], ["La", 0.7816, 0.235, 0.6634], ["O", 0.7124, 0.029, 0.5413], ["O", 0.0386, 0.7336, 0.9562], ["O", 0.9032, 0.8631, 0.5368], ["O", 0.4762, 0.789, 0.9481], ["Ti", 0.4242, 0.4361, 0.49], ["O", 0.2067, 0.2276, 0.4613], ["O", 0.7709, 0.476, 0.6802], ["O", 0.1853, 0.0292, 0.5824], ["O", 0.3209, 0.9908, 0.9569], ["O", 0.5606, 0.5199, 0.4979], ["La", 0.2799, 0.4991, 0.8771], ["La", 0.6306, 0.3703, 0.8376], ["O", 0.5134, 0.7538, 0.5441], ["O", 0.2109, 0.4984, 0.6647], ["O", 0.8941, 0.77, 0.7203], ["O", 0.3244, 0.5641, 0.5025], ["La", 0.2654, 0.2478, 0.801], ["La", 0.5474, 0.0203, 0.8223], ["O", 0.9645, 0.3081, 0.9509], ["O", 0.3611, 0.0259, 0.8703], ["O", 0.2803, 0.4909, 0.8043]]}, "definitions": "The barrier for holes is the channel's valence edge less the insulator's, and that for electrons is the insulator's conduction edge less the channel's. By our own rule, the glass's valence edge passes over one filled level for every 20 anions, which in oxides usually puts it 0.2 to 0.7 eV under the highest, and with nitrogen can put it further. Its conduction edge passes over up to as many empty levels that are spread over fewer than ten atoms.", "run_times": ["r²SCAN and HSE06 on the channel's crystal in our DFT code (8 atoms): 15 s on 16 vCPUs (AMD EPYC).", "melt, quench and vibrations of the glass with PET-MAD, 6 runs (92 atoms): 1,781 to 1,910 s each on 4 vCPUs (AMD EPYC).", "r²SCAN relaxation of the glass in our DFT code, 6 runs (92 atoms): 167 to 620 s each on 16 vCPUs (AMD EPYC).", "levels of the glass in our DFT code, once with HSE06 and twice with dielectric-dependent PBE0, 6 runs (92 atoms): 241 to 458 s each on 16 vCPUs (AMD EPYC, Intel Xeon).", "melt and quench of the insulator on the channel with PET-MAD, 10 runs (207 atoms): 588 to 1,758 s each on 16 vCPUs (AMD EPYC, Intel Xeon).", "r²SCAN relaxation of the stack in our DFT code, 10 runs (207 atoms): 202 to 767 s each on 16 vCPUs (AMD EPYC, Intel Xeon)."]}